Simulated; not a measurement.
{"title": "SiHCl₃(g) + H* → SiHCl₂* + HCl(g), at a surface Si atom on H-covered Si(111)", "sort": "exchange with a surface group", "process": "epitaxy on Si from the vapour, or its doping, pretreatment or contamination", "equation": "SiHCl₃(g) + H* → SiHCl₂* + HCl(g)", "surface": "H-covered Si(111): unreconstructed. Each dangling bond bears H. The site is a surface Si atom. In the equation, * marks a group on the surface.", "molecules": ["trichlorosilane"], "series": [{"series": "exchange with a surface group, as the reaction changes (crystal: Si; face: (111); cover of the other sites: H; at a surface Si atom)", "what_changes": "the reaction", "here": "SiHCl₃(g) + H* → SiHCl₂* + HCl(g)"}, {"series": "exchange with a surface group, as the face changes (reaction: SiHCl₃(g) + H* → SiHCl₂* + HCl(g); crystal: Si; cover of the other sites: H)", "what_changes": "the face", "here": "(111), at a surface Si atom"}, {"series": "exchange with a surface group, as the crystal changes (reaction: SiHCl₃(g) + H* → SiHCl₂* + HCl(g); face: (111); cover of the other sites: H)", "what_changes": "the crystal", "here": "Si, at a surface Si atom"}], "method": {"slab": "The slab has 8 atomic layers, and was built at the bulk's r²SCAN+rVV10 lattice constants. Its lowest two layers are held, as is the underside's ending of H. The top's reconstruction and cover were chosen, and weren't tested against others. For this record DFT relaxed all but the 27 held atoms of the slab's 90 (Si₇₂H₁₈), in a periodic cell of 11.53 by 11.53 Å at 120° (1.15 nm²) that is 30 Å high. Any DFT that went into making the slab beforehand, as for its lattice constants, was done in our DFT code, another plane-wave PAW code.", "dft": "Plane-wave PAW DFT in VASP 6.6.1, with a cutoff of 500 eV, a 2×2 mesh of k-points shifted from Γ by 0.5 and 0.5 of a step, Gaussian smearing of 0.02 eV and a dipole correction. Each gas is one molecule in a box, at the same cutoff. The PAW datasets are VASP's Cl_h, H_GW and Si, whose projectors are applied in real space on slabs. Structures were converged on r²SCAN+rVV10's own forces, to 0.03 eV/Å unless a doubt says otherwise, by our optimiser, in which a learned potential only chooses the next point. Each energy is then a single point from a fresh start, with its total moment held at a whole number. Where a closed shell on a slab had orbitals that polarise easily, or a narrow gap, a start with opposed moments was tried too, and a triplet if that won, if the gap was narrow or, in r²SCAN+rVV10, if one atom had filled and empty levels close together. A molecule with a small gap was tried at other total moments. Other methods began from r²SCAN+rVV10's moments, and on a slab kept an open shell's total. The lowest state is given, and that search can miss a lower one. The values in HSE06-D3(BJ), rev-vdW-DF2 and RPBE are such single points on r²SCAN+rVV10's structures, and not those methods' own minima or saddles. RPBE has no dispersion term, so can put a state that dispersion binds, as it does a large adsorbed molecule, far too high. Short launches in RPBE start each run, seed its spins, and print the charges of r²SCAN+rVV10's orbitals, which they then hold still. Their energies and forces, of which VASP can warn, aren't used.", "search": "Paths were searched with the potential PET-MAD (PET-MAD-S 1.6, learned from r²SCAN without spin), with D3(BJ) added. From 2 choices of reacting atoms it relaxed 104 poses with the bonds half made, tried to climb from 16 of them to saddles, and drove the bonds from 10 other starts, and found 22 paths, repeats included. The choices were of these sorts: the two bonds swap partners; the molecule's Si atom gives one of its own H atoms to the leaving group, and takes the surface's. 3 of the lowest paths were then tried in DFT. The record gives one that runs downhill from the gas if there is one, and otherwise the lowest, preferring those without side reactions. Each saddle has a negative curvature in DFT, and was followed down on both sides. A lower path, or another reaction altogether, may exist. Any barrier between the gas and the path's start wasn't searched for in DFT.", "clusters": "A value “on a cluster” is the slab's in HSE06-D3(BJ), plus the named method's less HSE06-D3(BJ)'s on H11Cl3Si5, which is cut from each structure around the reacting atoms, with H on its 9 cut bonds. A gas is its own cluster. Those runs are PySCF's, all-electron and scalar-relativistic (X2C), with density fitting and no counterpoise correction. The functionals are in x2c-TZVPPall with added diffuse functions, and the VV10 and rVV10 terms are evaluated on densities that were converged without them. CCSD(T) is on restricted Hartree–Fock orbitals in x2c-TZVPPall, with a frozen core, and without the empty natural orbitals that MP2 and HSE06 hardly fill. MP2 adds those orbitals and the step to x2c-QZVPPall with diffuse functions, without extrapolating. Whatever the cluster leaves out, such as most of a molecule's binding by dispersion, stays the hybrid's. As a test of the cut, the change from r²SCAN+rVV10 to HSE06-D3(BJ) in the barrier differs by 0.08 eV between cluster and slab, or 4% of that value. In six other cases, ωB97M-V's values on a cluster lay a mean 0.07 eV (6%) from its values on the whole slab in our DFT code, mostly binding more, and 0.19 eV (25%) for one adsorption.", "zero_point_terms": "They are harmonic, from the vibrations of 10 atoms at and around the reacting bonds, with all the others held. Each is for r²SCAN+rVV10's own states, and needn't suit a method whose value is between others. DFT's are from central differences of 0.03 Å, which soften the turning of an X–H, so that a free H₂'s or HF's reads up to about 200i cm⁻¹. "}, "known_errors": ["This sort of step hasn't been checked against measurements. Where 17 of our saddles' energies from the gas were set against experiments, mostly for small molecules on silicon and metals, r²SCAN+rVV10 was off by 0.38 eV on average (70% of their mean size), and too low in 16. On the same structures the error was 0.30 eV (55%) in rev-vdW-DF2, 0.28 eV (51%) in RPBE. These checks, and any counts of repeated searches, are from calculations in our DFT code, another code. On our DFT code's structures for 81 cases, VASP's barriers and energies differed from that code's by a mean 0.016 eV in r²SCAN+rVV10 (1.4% of their mean size), by 0.009 eV or less in HSE06-D3(BJ) and RPBE (under 1%), and by 0.031 eV in rev-vdW-DF2 (3%). In the 38 quickest of 64 cases that were repeated whole, r²SCAN+rVV10's values differed by a median 0.013 eV (1%). But three of those searches ended with another path or site, and had values up to fourfold, or 1.5 eV, apart.", "In 94 random steps of this kind, a second search with two to four times the tries found a path more than 0.1 eV lower, or one with no barrier, in 6, where barriers averaged 1.0 eV. Six slower ones hadn't ended, and neither search can find a mechanism that wasn't among its routes.", "In our DFT code, a finer k-mesh moved barriers and reaction energies by under 0.01 eV on average (under 1%), and by 0.17 eV at most.", "Energies are electronic ones, extrapolated to no smearing, with no zero-point, thermal or entropy terms and no spin–orbit coupling. They hold for this slab and coverage, and the slab's size wasn't varied for this case."], "reacting_bonds": {"site_and_mechanism": "the two bonds swap partners", "bonds_to_form": ["Si91–Si5", "Cl92–H89"], "bonds_to_break": ["Si91–Cl92", "Si5–H89"]}, "outcome": "One saddle was found on the path.", "values": [{"quantity": "barrier", "definition": "The energy of the saddle less that of the path's start.", "eV": {"r²SCAN+rVV10": 2.19, "CCSD(T) on a cluster": 2.49, "HSE06-D3(BJ)": 2.14, "rev-vdW-DF2": 2.03, "RPBE": 2.59, "ωB97M-V on a cluster": 2.46}, "agreement": "The slab's 3 methods with dispersion span 0.16 eV, or 7% of r²SCAN+rVV10's value.", "zero_point_term_to_add_eV": {"r²SCAN+rVV10": -0.08}}, {"quantity": "saddle's energy from the gas", "definition": "The energy of the saddle less that of the reactants apart. It's negative where the saddle lies below the gas's level.", "eV": {"r²SCAN+rVV10": 1.95, "CCSD(T) on a cluster": 2.16, "HSE06-D3(BJ)": 1.76, "rev-vdW-DF2": 1.76, "RPBE": 2.73, "ωB97M-V on a cluster": 2.12}, "agreement": "The slab's 3 methods with dispersion agree on the sign, and span 0.19 eV, or 10% of r²SCAN+rVV10's value. RPBE, without dispersion, has the same sign as r²SCAN+rVV10.", "zero_point_term_to_add_eV": {"r²SCAN+rVV10": -0.07}}, {"quantity": "reverse barrier", "definition": "The energy of the saddle less that of the path's end.", "eV": {"r²SCAN+rVV10": 1.53, "CCSD(T) on a cluster": 1.87, "HSE06-D3(BJ)": 1.66, "rev-vdW-DF2": 1.48, "RPBE": 1.72, "ωB97M-V on a cluster": 1.8}, "agreement": "The slab's 3 methods with dispersion span 0.18 eV, or 12% of r²SCAN+rVV10's value.", "zero_point_term_to_add_eV": {"r²SCAN+rVV10": -0.04}}, {"quantity": "largest rise", "definition": "Each method's own largest rise from one state to a later one, between the reactants and the products, among the states that it calculated. In r²SCAN+rVV10 it's from the path's start to the saddle.", "eV": {"r²SCAN+rVV10": 2.19, "CCSD(T) on a cluster": 2.49, "HSE06-D3(BJ)": 2.14, "rev-vdW-DF2": 2.03, "RPBE": 2.73, "ωB97M-V on a cluster": 2.46}, "agreement": "The slab's 3 methods with dispersion span 0.16 eV, or 7% of r²SCAN+rVV10's value.", "zero_point_term_to_add_eV": {"r²SCAN+rVV10": -0.08}}, {"quantity": "adsorption energy", "definition": "The energy of the path's start less that of the reactants apart. It's negative where the gas binds, before it reacts. Only places near the reacting sites were searched.", "eV": {"r²SCAN+rVV10": -0.25, "CCSD(T) on a cluster": -0.33, "HSE06-D3(BJ)": -0.37, "rev-vdW-DF2": -0.27, "RPBE": 0.15, "ωB97M-V on a cluster": -0.34}, "agreement": "The slab's 3 methods with dispersion agree on the sign, and span 0.12 eV, or 48% of r²SCAN+rVV10's value. RPBE, without dispersion, has the opposite sign to r²SCAN+rVV10.", "zero_point_term_to_add_eV": {"r²SCAN+rVV10": 0.01}}, {"quantity": "reaction energy", "definition": "The energy of the products apart less that of the reactants apart. It's negative where the step releases energy. The surface after was relaxed from this path's end, and may not be in its lowest form.", "eV": {"r²SCAN+rVV10": 0.62, "CCSD(T) on a cluster": 0.48, "HSE06-D3(BJ)": 0.33, "rev-vdW-DF2": 0.49, "RPBE": 0.97, "ωB97M-V on a cluster": 0.53}, "agreement": "The slab's 3 methods with dispersion agree on the sign, and span 0.29 eV, or 47% of r²SCAN+rVV10's value. RPBE, without dispersion, has the same sign as r²SCAN+rVV10.", "zero_point_term_to_add_eV": {"r²SCAN+rVV10": -0.05}}, {"quantity": "reaction energy before anything leaves", "definition": "The energy of the path's end less that of the reactants apart.", "eV": {"r²SCAN+rVV10": 0.41, "CCSD(T) on a cluster": 0.28, "HSE06-D3(BJ)": 0.1, "rev-vdW-DF2": 0.27, "RPBE": 1.01, "ωB97M-V on a cluster": 0.32}, "agreement": "The slab's 3 methods with dispersion agree on the sign, and span 0.31 eV, or 76% of r²SCAN+rVV10's value. RPBE, without dispersion, has the same sign as r²SCAN+rVV10.", "zero_point_term_to_add_eV": {"r²SCAN+rVV10": -0.03}}, {"quantity": "desorption energy of what leaves", "definition": "The energy of the products apart less that of the path's end. It includes the surface's relaxation afterwards, and no barrier to it was searched for.", "eV": {"r²SCAN+rVV10": 0.21, "CCSD(T) on a cluster": 0.2, "HSE06-D3(BJ)": 0.23, "rev-vdW-DF2": 0.22, "RPBE": -0.04, "ωB97M-V on a cluster": 0.21}, "agreement": "The slab's 3 methods with dispersion agree on the sign, and span 0.02 eV, or 10% of r²SCAN+rVV10's value. RPBE, without dispersion, has the opposite sign to r²SCAN+rVV10.", "zero_point_term_to_add_eV": {"r²SCAN+rVV10": -0.02}}], "rate_constants": {"about": "log₁₀ of rates in s⁻¹ over one saddle at one site, by harmonic transition-state theory. Each takes its method's energies, and r²SCAN+rVV10's quantum vibrations of the atoms that the zero-point terms cover, with those under 50 cm⁻¹ raised to that. The spread is that of the methods with dispersion. It isn't the whole error, since tunnelling, other paths, anharmonic motion and the other atoms' entropy are left out. None is given where a barrier is too low for the theory, or from a molecule that the method binds by under 3kT. They haven't been checked against measurements, and aren't rates of growth or etching.", "tables": [{"of": "From the gas over the saddle. It's for a free site and an ideal gas at 1 Torr, and holds while adsorbed molecules mostly desorb again. None is given where they would mostly fill the site.", "rates": [{"celsius": 400, "log10_per_second": {"r²SCAN+rVV10": -13.1, "CCSD(T) on a cluster": -14.7, "HSE06-D3(BJ)": -11.7, "rev-vdW-DF2": -11.7, "RPBE": -19.0, "ωB97M-V on a cluster": -14.4}, "spread_in_decades": 3.0}, {"celsius": 600, "log10_per_second": {"r²SCAN+rVV10": -9.6, "CCSD(T) on a cluster": -10.9, "HSE06-D3(BJ)": -8.6, "rev-vdW-DF2": -8.5, "RPBE": -14.2, "ωB97M-V on a cluster": -10.7}, "spread_in_decades": 2.4}, {"celsius": 800, "log10_per_second": {"r²SCAN+rVV10": -7.4, "CCSD(T) on a cluster": -8.4, "HSE06-D3(BJ)": -6.6, "rev-vdW-DF2": -6.5, "RPBE": -11.1, "ωB97M-V on a cluster": -8.2}, "spread_in_decades": 1.9}, {"celsius": 1000, "log10_per_second": {"r²SCAN+rVV10": -5.9, "CCSD(T) on a cluster": -6.7, "HSE06-D3(BJ)": -5.1, "rev-vdW-DF2": -5.1, "RPBE": -9.0, "ωB97M-V on a cluster": -6.6}, "spread_in_decades": 1.6}]}, {"of": "From the path's start over the saddle. The molecule can desorb instead, so this doesn't rank gases by how readily they react.", "rates": [{"celsius": 400, "log10_per_second": {"r²SCAN+rVV10": -3.7, "CCSD(T) on a cluster": -5.9, "HSE06-D3(BJ)": -3.3, "rev-vdW-DF2": -2.5, "RPBE": null, "ωB97M-V on a cluster": -5.7}, "spread_in_decades": 3.4}, {"celsius": 600, "log10_per_second": {"r²SCAN+rVV10": 0.0, "CCSD(T) on a cluster": -1.7, "HSE06-D3(BJ)": 0.3, "rev-vdW-DF2": 0.9, "RPBE": null, "ωB97M-V on a cluster": -1.6}, "spread_in_decades": 2.6}, {"celsius": 800, "log10_per_second": {"r²SCAN+rVV10": null, "CCSD(T) on a cluster": 0.9, "HSE06-D3(BJ)": 2.6, "rev-vdW-DF2": null, "RPBE": null, "ωB97M-V on a cluster": 1.0}}, {"celsius": 1000, "log10_per_second": {"r²SCAN+rVV10": null, "CCSD(T) on a cluster": null, "HSE06-D3(BJ)": 4.1, "rev-vdW-DF2": null, "RPBE": null, "ωB97M-V on a cluster": null}}]}, {"of": "Backwards from the path's end over the saddle. The molecule can desorb instead, so this doesn't rank gases by how readily they react.", "rates": [{"celsius": 400, "log10_per_second": {"r²SCAN+rVV10": -0.1, "CCSD(T) on a cluster": null, "HSE06-D3(BJ)": -1.1, "rev-vdW-DF2": 0.3, "RPBE": null, "ωB97M-V on a cluster": -2.1}}]}]}, "notes": ["HSE06-D3(BJ)'s exact exchange is on VASP's coarser grid (PRECFOCK = Fast). "], "states": {"about": "All of these are r²SCAN+rVV10's, unless a key names another method. An atom's number is its place in the cell, and a bonded neighbour is any atom within about 1.3 times the sum of the covalent radii, which at a saddle can be a mere contact. Energies count from the surface before the step, with any arriving gas far away. An imaginary wavenumber is from DFT's curvature along a direction that the optimiser's model gave, so its size is roughly a lower limit. Stiff vibrations are the harmonic ones above 1300 cm⁻¹, of the atoms around the reacting bonds alone. A slab's gap and edges are those of the whole thin slab at its k-points, surface states and underside included, so they aren't the material's own. Those points omit Γ, so they can overstate even the slab's gap, and serve only to compare states. Where a molecule has no bound empty level, its LUMO is a state of its box. The dipole is the whole cell's, and is positive where its positive end is on top. Bader's charges are left out where their basins were doubtful, and on a slab with covalent bonds between like atoms, where their signs can mislead. Hirshfeld's are on another scale, and are usually several times smaller. ", "in_order": [{"state": "the surface before the step", "is": "a minimum", "lengths_Å": {"Si5–H89": 1.5}, "stiff_vibrations_per_cm": [2142], "bonded_neighbours_Å": {"Si5": "H89 1.50, Si18 2.35, Si17 2.35, Si14 2.35", "H89": "Si5 1.50"}, "hirshfeld_charges_e": {"Si5": 0.06, "H89": -0.07}, "gap_eV": {"r²SCAN+rVV10": 1.26, "HSE06-D3(BJ)": 1.68}, "band_edges_from_the_vacuum_eV": {"r²SCAN+rVV10": {"highest_filled": -5.0, "lowest_empty": -3.74}, "HSE06-D3(BJ)": {"highest_filled": -5.24, "lowest_empty": -3.56}}, "dipole_e_Å": 0.0}, {"state": "the arriving gas", "is": "a molecule of SiHCl₃", "lengths_Å": {"Si91–Cl92": 2.03}, "stiff_vibrations_per_cm": [2299], "bonded_neighbours_Å": {"Si91": "H95 1.47, Cl92 2.03, Cl94 2.03, Cl93 2.03", "Cl92": "Si91 2.03"}, "hirshfeld_charges_e": {"Si91": 0.35, "Cl92": -0.1}, "homo_lumo_gap_eV": {"r²SCAN+rVV10": 7.49, "HSE06-D3(BJ)": 8.24}}, {"state": "the path's start", "is": "a minimum", "energy_eV": -0.25, "lengths_Å": {"Si91–Si5": 4.29, "Cl92–H89": 3.2, "Si91–Cl92": 2.03, "Si5–H89": 1.49}, "stiff_vibrations_per_cm": [2161, 2311], "bonded_neighbours_Å": {"Si5": "H89 1.49, Si14 2.34, Si17 2.34, Si18 2.35", "H89": "Si5 1.49", "Si91": "H95 1.46, Cl93 2.03, Cl92 2.03, Cl94 2.03", "Cl92": "Si91 2.03"}, "hirshfeld_charges_e": {"Si5": 0.06, "H89": -0.08, "Si91": 0.34, "Cl92": -0.07}, "gap_eV": {"r²SCAN+rVV10": 1.26, "HSE06-D3(BJ)": 1.68}, "dipole_e_Å": -0.14}, {"state": "the saddle", "is": "a saddle", "energy_eV": 1.95, "lengths_Å": {"Si91–Si5": 2.6, "Cl92–H89": 1.75, "Si91–Cl92": 2.66, "Si5–H89": 1.78}, "angles_deg": {"Cl92–Si91–Si5": 83, "H89–Si5–Si91": 40, "Si91–Cl92–H89": 39, "Si5–H89–Cl92": 162}, "imaginary_wavenumber_per_cm": 701, "stiff_vibrations_per_cm": [1321, 2166], "bonded_neighbours_Å": {"Si5": "H89 1.78, Si14 2.35, Si18 2.35, Si17 2.35, Si91 2.60", "H89": "Si91 1.70, Si5 1.78", "Si91": "H95 1.48, H89 1.70, Cl93 2.03, Cl94 2.03, Cl92 2.66, Si5 2.60", "Cl92": "Si91 2.66"}, "hirshfeld_charges_e": {"Si5": 0.06, "H89": -0.02, "Si91": 0.29, "Cl92": -0.2}, "gap_eV": {"r²SCAN+rVV10": 1.27, "HSE06-D3(BJ)": 1.68}, "dipole_e_Å": -0.45}, {"state": "the path's end", "is": "a minimum", "energy_eV": 0.41, "lengths_Å": {"Si91–Si5": 2.34, "Cl92–H89": 1.29, "Si91–Cl92": 4.64, "Si5–H89": 4.76}, "stiff_vibrations_per_cm": [2227, 2859], "bonded_neighbours_Å": {"Si5": "Si91 2.34, Si17 2.35, Si18 2.35, Si14 2.35", "H89": "Cl92 1.29", "Si91": "H95 1.48, Cl93 2.05, Cl94 2.07, Si5 2.34", "Cl92": "H89 1.29"}, "hirshfeld_charges_e": {"Si5": -0.01, "H89": 0.07, "Si91": 0.26, "Cl92": -0.09}, "gap_eV": {"r²SCAN+rVV10": 1.26, "HSE06-D3(BJ)": 1.68}, "dipole_e_Å": -0.22}, {"state": "the surface after the step", "is": "a minimum", "lengths_Å": {"Si91–Si5": 2.34}, "stiff_vibrations_per_cm": [2222], "bonded_neighbours_Å": {"Si5": "Si91 2.34, Si14 2.35, Si18 2.35, Si17 2.35", "Si91": "H95 1.48, Cl93 2.05, Cl94 2.05, Si5 2.34"}, "hirshfeld_charges_e": {"Si5": -0.01, "Si91": 0.26}, "gap_eV": {"r²SCAN+rVV10": 1.26, "HSE06-D3(BJ)": 1.68}, "band_edges_from_the_vacuum_eV": {"r²SCAN+rVV10": {"highest_filled": -5.26, "lowest_empty": -4.0}, "HSE06-D3(BJ)": {"highest_filled": -5.52, "lowest_empty": -3.84}}, "dipole_e_Å": -0.17}, {"state": "the leaving gas", "is": "a molecule of HCl", "lengths_Å": {"Cl92–H89": 1.28}, "stiff_vibrations_per_cm": [2971], "bonded_neighbours_Å": {"H89": "Cl92 1.28", "Cl92": "H89 1.28"}, "hirshfeld_charges_e": {"H89": 0.11, "Cl92": -0.11}, "homo_lumo_gap_eV": {"r²SCAN+rVV10": 7.8, "HSE06-D3(BJ)": 8.31}}]}, "structures": {"about": "Positions in Å of the reacting groups and the atoms that hold them, with the vacuum along +z. The slab is periodic in its plane, so two bonded atoms may be printed a cell apart. The minima and saddles are r²SCAN+rVV10's.", "the path's start": "Si5 1.91 5.54 17.65; Si14 1.92 3.32 16.89; Si17 0.00 6.66 16.89; Si18 3.85 6.66 16.92; H89 1.88 5.52 19.14; Si91 3.39 6.48 21.56; Cl92 1.61 7.45 21.67; Cl93 4.64 7.21 22.98; Cl94 3.10 4.49 21.86; H95 3.98 6.69 20.24", "the saddle": "Si5 1.93 5.55 17.60; Si14 1.92 3.29 16.93; Si17 -0.03 6.68 16.94; Si18 3.88 6.68 16.93; H89 1.36 5.88 19.25; Si91 2.65 5.14 20.06; Cl92 0.39 6.44 20.60; Cl93 3.63 6.58 21.09; Cl94 1.90 3.57 21.10; H95 3.76 4.49 19.32", "the path's end": "Si5 1.92 5.55 17.65; Si14 1.92 3.32 16.90; Si17 -0.01 6.67 16.93; Si18 3.85 6.67 16.90; H89 -0.96 6.64 21.28; Si91 2.05 5.47 19.98; Cl92 -1.81 7.60 21.40; Cl93 2.16 7.34 20.82; Cl94 0.38 4.56 20.80; H95 3.21 4.70 20.48"}, "run_times": ["relaxations with the learned potential PET-MAD and D3(BJ) (90 atoms): 23 s on 8 vCPUs (AMD EPYC).", "search for the step's paths with the learned potential PET-MAD and D3(BJ) (95 atoms): 3,459 s on 16 vCPUs (Intel Xeon).", "single points of a molecule or a capped cluster in HSE06-D3(BJ), ωB97M-V, r²SCAN+rVV10, in a triple-zeta basis, in PySCF, 7 runs (2 to 19 atoms): 9 to 149 s each on 8 vCPUs (AMD EPYC, Intel Xeon).", "CCSD(T) of a molecule or a capped cluster in a triple-zeta basis, with MP2 in a quadruple-zeta one, in PySCF, 3 runs (2 to 14 atoms): 5 to 53 s each on 8 vCPUs (AMD EPYC).", "CCSD(T) of a molecule or a capped cluster in a triple-zeta basis, with MP2 in a quadruple-zeta one, in PySCF, 4 runs (17 to 19 atoms): 342 to 767 s each on 16 vCPUs (AMD EPYC)."]}